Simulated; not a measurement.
{"step": "SiH3N(C(CH3)(NCH3))(CH3)* → SiH2N(C(CH3)(NCH3))(CH3)* + H*", "face": "CsCl-type RuSi(110)", "about": "Part of a network of reactions for the thermal atomic layer deposition of RuSi on itself. The slab was cut from the crystal at rev-vdW-DF2's lattice (a = 2.931 Å), and is 6.3 Å thick, with its lowest 50% of atoms held and Ru and Si outermost. In rev-vdW-DF2 it had the lowest surface energy of 8 endings of 5 low-index faces that aren't polar, each in its smallest cell, at chemical potentials midway between those of the film's equilibria with its two neighbouring solids. In rev-vdW-DF2's tests of this slab with Cl, CO and an adatom, a finer k-mesh than the energies' moved an energy of adsorption by up to 0.03 eV (1.5%), a wider cell (where the site was the same) by 0.02 eV (1.1%), and more held layers by 0.04 eV (2.2%), where the percentages are of those energies' mean size. The film is taken to be this form of the crystal, though it may grow in another, or be amorphous.", "method": "Plane-wave PAW DFT in our DFT code. rev-vdW-DF2 made the structures and vibrations, from starts that learned potentials proposed, and r²SCAN+rVV10, optB88-vdW and RPBE are single points on those structures. optB88-vdW is close kin to rev-vdW-DF2, so their agreement shows little, and RPBE has no dispersion, so it binds large fragments too weakly. A star marks what is adsorbed. Each fragment is alone in its cell on a clean face, where a film that grows is crowded and rough. Energies are electronic, with no zero-point energy unless they say so. The slab is Ru32Si32, with its lowest 32 atoms held, in a cell of 0.97 nm² by 25 Å, with a dipole correction. Its k-mesh is 2×2 shifted for structures and 3×3 for energies, which are extrapolated from a Gaussian smearing of 0.2 eV. Each energy had a search for lower electronic states. rev-vdW-DF2's also tested for a magnet, and the other methods have spin only where it found one. Wavenumbers are with the slab held still, so by the reduced mass the stretch of a bond to one of its atoms is too low, by up to about half where that atom is much the lighter. Reactants and products are each at their lowest found, and apart, from runs that aren't among those timed here. For a metal complex that any cycle doses, a whole silane, H2, O2, O3 and N2O, that is only among the forms in which it lands from the gas. Free molecules and solids were relaxed in rev-vdW-DF2 too, in cells and meshes of their own, and each method has one cutoff for them and the slab. Atoms count as bonded within 1.22 times the sum of their covalent radii plus 0.1 Å, and hollows of different stacking aren't told apart.", "search": "The learned potential PET-MAD began 18 scans and 40 guesses with the bonds half made, and refined the lowest, which it also tried at 24 other places. Another learned potential climbed from 32 copies of the lowest tops. DFT tried 4 of the lowest paths, and a lower one may exist. Moves between sites and conformers are taken to be faster than the step. One calculator jumped between all these structures, which is the likely cause of any warning on its trajectory's energy.", "known_errors": ["Against 15 barriers of small molecules on Ru, Rh, Ir and NiAl, derived from measurements (three are those of functionals that match molecular beams, one of them RPBE), the mean absolute error was 0.41 eV (46% of the mean size) in rev-vdW-DF2, 0.50 (55%) in r²SCAN+rVV10, 0.35 (39%) in optB88-vdW and 0.16 (18%) in RPBE. On average rev-vdW-DF2 put the 7 from the gas 0.56 eV (77%) too low, the 5 splittings on the surface 0.29 eV (31%) too low and the 3 recombinations 0.28 eV (22%) too high. In rev-vdW-DF2, 29 differences between them of over 0.2 eV (0.87 on average) were 58% off, and 86% had the right sign. So rev-vdW-DF2 missed our pass mark (0.2 eV and 25%, with differences under 50% off and 85% right in sign). RPBE met it. Trends between faces are barely tested. No measured case had a halogen, a precursor or a large ligand, or was on Mo or a silicide.", "A random 162 steps were searched again on PET-MAD alone, about three times as hard and from another seed. In rev-vdW-DF2 its top was over 0.1 eV lower (about 14% of a typical barrier) in 24, and that much higher in 11. Only 10 of the lower ones were converged saddles that lead to the products, and those were at most 0.5 eV lower.", "As a test of the program alone, VASP made r²SCAN+rVV10 single points on the same structures for 1099 steps of smaller fragments without spin. Its barriers differed from our DFT code's by a mean 0.004 eV (0.6% of their mean size), and by at most 0.03."], "outcome": "In DFT a rough band between a minimum of the reactants and one of the products showed no saddle above both, so the top is the highest minimum on it.", "top_above_the_reactants_eV": {"r²SCAN+rVV10": 0.31, "optB88-vdW": 0.5, "RPBE": 0.64}, "top_above_the_free_molecule_eV": {"r²SCAN+rVV10": -2.19, "optB88-vdW": -1.72, "RPBE": -0.11, "signs": "agree"}, "reaction_energy_eV": {"rev-vdW-DF2": -0.2, "r²SCAN+rVV10": -0.18, "optB88-vdW": -0.23, "RPBE": -0.2, "range": "0.05 eV, 25% of their mean size (0.05 eV without RPBE)", "signs": "agree"}, "rates": {"about": "By transition-state theory, at kT/h over the highest in free energy of the top and the two sides, with no tunnelling, diffusion or count of equivalent paths. Where two fragments meet, a constant is per site, and is to be multiplied by both coverages. The adsorbate's atoms vibrate harmonically on a rigid slab, with imaginary modes and those under 50 cm⁻¹ raised to that, which understates the entropy of what is loosely bound.", "°C": [200, 300, 400], "forward": {"rev-vdW-DF2_zero_point_change_to_the_top_eV": -0.08, "rev-vdW-DF2_prefactor_over_the_top_at_300_°C_per_s": "4.0e+12", "log10_rate_constant_per_s": {"rev-vdW-DF2": [9.7, 10.3, 10.8], "r²SCAN+rVV10": [10.0, 10.6, 11.0], "optB88-vdW": [8.1, 8.9, 9.6], "RPBE": [6.5, 7.7, 8.5], "range": [3.5, 2.9, 2.5], "range_without_RPBE": [1.9, 1.7, 1.4]}}, "backward": {"rev-vdW-DF2_zero_point_change_to_the_top_eV": -0.06, "rev-vdW-DF2_prefactor_over_the_top_at_300_°C_per_s": "2.7e+12", "log10_rate_constant_per_s": {"rev-vdW-DF2": [7.2, 8.2, 8.9], "r²SCAN+rVV10": [7.7, 8.6, 9.3], "optB88-vdW": [5.2, 6.6, 7.5], "RPBE": [4.0, 5.5, 6.6], "range": [3.7, 3.1, 2.7], "range_without_RPBE": [2.5, 2.0, 1.8]}}, "from_the_gas": {"about": "Of an ideal gas that is trapped at every collision, and then either leaves or takes this step, on 15 sites a nm².", "collisions_per_site_and_s_at_10_Pa": [7500.0, 6800.0, 6300.0], "log10_chance_per_collision": {"rev-vdW-DF2": [0.0, 0.0, 0.0], "r²SCAN+rVV10": [0.0, 0.0, 0.0], "optB88-vdW": [0.0, 0.0, 0.0], "RPBE": [-5.6, -5.8, -5.8], "range": [5.6, 5.8, 5.8], "range_without_RPBE": [0.0, 0.0, 0.0]}}}, "in_rev-vdW-DF2": {"apart": {"SiH3N(C(CH3)(NCH3))(CH3)*": "N to 1 Si; Si to 2 Ru and 1 Si; H to 1 Ru (×2)", "SiH2N(C(CH3)(NCH3))(CH3)*": "N to 1 Si; Si to 2 Ru and 1 Si; H to 1 Ru", "H*": "H to 1 Ru"}, "along_the_path": {"before": {"eV_against_the_top_on_the_structures_mesh": -0.21, "parting_Si16–H17_Å": 1.81, "bonded": "N to 1 Ru; N to 1 Si; Si to 2 Ru and 1 Si; H to 1 Ru (×2)"}, "top": {"eV_against_the_top_on_the_structures_mesh": 0.0, "parting_Si16–H17_Å": 2.96, "bonded": "N to 1 Ru; N to 1 Si; Si to 2 Ru and 1 Si; H to 2 Ru; H to 1 Ru"}, "after": {"eV_against_the_top_on_the_structures_mesh": 0.0, "parting_Si16–H17_Å": 2.96, "bonded": "N to 1 Ru; N to 1 Si; Si to 2 Ru and 1 Si; H to 2 Ru; H to 1 Ru"}}, "at_the_top": {"bonds_to_the_slab_Å": {"N5–Ru(s)": [2.19], "N11–Si(s)": [2.16], "Si16–Ru(s)": [2.34, 2.42], "Si16–Si(s)": [2.65], "H17–Ru(s)": [1.78, 2.0], "H18–Ru(s)": [1.73]}, "own_bonds_Å": {"C1–N5": 1.47, "N5–C6": 1.29, "C6–C7": 1.51, "C6–N11": 1.43, "N11–C12": 1.49, "N11–Si16": 1.87, "Si16–H18": 1.73, "Si16–H19": 1.51}, "bader_charge_e": -0.2, "bader_charges_e": {"C1": 0.3, "N5": -1.09, "C6": 0.95, "C7": 0.01, "N11": -1.42, "C12": 0.27, "Si16": 1.84}, "work_function_eV": {"clean": 5.14, "with_it": 3.33}, "d_band_centre_of_the_bonded_atoms_when_clean_eV": -1.33, "largest_move_of_a_slab_atom_Å": 0.19, "wavenumbers_cm-1": "65 95 121 137 169 180 185 206 211 230 242 282 301 333 356 395 400 432 462 543 575 612 659 752 798 934 981 1008 1033 1050 1076 1093 1112 1129 1219 1279 1349 1369 1386 1403 1417 1424 1434 1440 1454 1573 1593 2059 2887 2917 2945 2986 2990 3004 3010 3031 3041", "structure_Å": "C1 0.00 0.00 2.86; H2 -0.16 0.09 3.94; H3 0.98 -0.46 2.67; H4 -0.77 -0.67 2.43; N5 -0.04 1.30 2.17; C6 -0.51 2.31 2.83; C7 -1.13 2.23 4.20; H8 -0.40 1.96 4.97; H9 -1.58 3.19 4.47; H10 -1.92 1.46 4.22; N11 -0.41 3.61 2.25; C12 0.65 4.36 2.98; H13 0.70 5.38 2.58; H14 0.41 4.42 4.06; H15 1.62 3.87 2.83; Si16 -1.91 4.67 1.88; H17 -0.89 7.31 1.04; H18 -3.00 3.33 1.73; H19 -2.42 5.11 3.23; Ru(s) 0.40 1.19 0.03; Si(s) -0.28 3.59 0.10; Ru(s) -2.99 3.56 0.02; Ru(s) -1.31 5.93 0.00; Ru(s) 0.36 8.32 -0.15"}}, "notes": ["Another path has a saddle in rev-vdW-DF2, at +0.26 eV from this top."], "doubts": ["Some of these results are doubtful; see the notes after them."], "notes_on_the_results": {"doubts": ["On PET-MAD the molecule broke as it landed in 90 of 112 tries, so it probably also has a faster way to split than this one."]}, "run_times": ["a search for a fragment's poses with the learned potential PET-MAD (83 atoms): 1,661 s on 16 vCPUs (Intel Xeon).", "a search for a step's saddles with the learned potential PET-MAD (83 atoms): 1,028 s on 16 vCPUs (Intel Xeon).", "rev-vdW-DF2 search for a saddle and its ends in our DFT code, with the learned potential PET-MAD choosing the steps, 2 runs (83 atoms): 756 to 1,305 s each on 16 vCPUs (Intel Xeon).", "rev-vdW-DF2 relaxation of a slab in our DFT code (64 atoms): 22 s on 16 vCPUs (AMD EPYC).", "rev-vdW-DF2 single point on a slab in our DFT code, with a search for lower electronic states, 3 runs (64 to 83 atoms): 13 to 206 s each on 16 vCPUs (AMD EPYC).", "r²SCAN+rVV10 single point on a slab in our DFT code, with a search for lower electronic states, 2 runs (64 to 83 atoms): 79 to 96 s each on 16 vCPUs (AMD EPYC).", "optB88-vdW single point on a slab in our DFT code, with a search for lower electronic states, 2 runs (64 to 83 atoms): 22 to 107 s each on 16 vCPUs (AMD EPYC, Intel Xeon).", "RPBE single point on a slab in our DFT code, with a search for lower electronic states, 2 runs (64 to 83 atoms): 19 to 24 s each on 16 vCPUs (AMD EPYC).", "searches for saddles and their ends with a learned potential, and not DFT (83 atoms): 31 s on one shared H100.", "rev-vdW-DF2 force constants of an adsorbate by finite differences in our DFT code, 4 runs (83 atoms): 200 to 760 s each on 16 vCPUs (AMD EPYC, Intel Xeon)."]}